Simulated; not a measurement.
{"material": "amorphous SiO₂/largely crystalline HfO₂ with an oxide layer of 75% Po and 25% La", "family": "dipole layers between amorphous silica and largely crystalline hafnia", "design": {"dopant": "La", "codopant": "Po", "share": 75}, "added_cations_1e14_per_cm2": {"La": 1.81, "Po": 5.44}, "method": "Learned potentials made this structure. NEP89 quenched the two films, and PET-MAD relaxed them, and then, with every mass set to 25 u, melted the middle of the stack at 5000 K, held it at 3200 K for 4.5 ps, cooled it to 1400 K in 9 ps and then to 100 K, and relaxed it. r²SCAN at 500 eV (PAW, Γ point, dipole correction) then relaxed it for up to 12 steps, towards 0.12 eV/Å. Atoms tagged 0 stayed where the potentials put them, and those tagged 2 moved as one body. The undoped stacks' and crystalline oxides' values were calculated beforehand in the DFT code, with the same PAW files. A threshold shift is the vacuum step of a blank, which is the same stack with a layer of HfO₂, less this stack's.", "check_against_measurements": "This method missed its check: for six elements, differences between mean shifts were 0.32 V off, where 0.25 was allowed and predicting no change gives 0.44. That supports a large change's direction, and not its size. The other quantities are unchecked. No measured shift was compared for Po.", "limits": "There is no silicon channel, gate metal or fixed charge, and the layer was put at the interface by hand. The potentials have no explicit long-range electrostatics. PET-MAD's energies favour large dipoles more than r²SCAN's do, so it probably exaggerates differences between layers. The slab's free faces can set its gap. The melt's height is fixed by an assumed volume for each oxide, which the added thickness mostly repeats.", "note": "This is one small glass. Its step scatters from glass to glass by 0.6 to 1.2 V, depending on the layer, so only the mean of many is a prediction. A state's shares are as the DFT code divides it among the atoms, and another division would give other shares.", "zero_of_the_shifts": "The blank only adds HfO₂ to HfO₂, which should shift nothing, yet its vacuum step lies 0.26 ± 0.05 V from that of the stack with no layer, for an unknown cause. So the zero of these shifts is unsure by about that much, and those from the blank were mostly more negative than the measured ones.", "threshold_shift_of_all_cells_V": {"mean": -0.697, "standard_error": 0.066, "cells": 127, "mean_from_the_stack_with_no_layer": -0.438}, "r2SCAN": {"vacuum_step_hafnia_less_silica_eV": -0.962, "slab_gap_eV": 3.399, "highest_filled_state_shares": {"O": 0.91, "Si": 0.0, "Hf": 0.03, "Po": 0.05, "La": 0.01}, "lowest_empty_state_shares": {"O": 0.49, "Si": 0.01, "Hf": 0.08, "Po": 0.41, "La": 0.01}, "threshold_shift_V": -0.631, "largest_force_left_eV_per_angstrom": 0.23, "dopants": {"La": {"effective_coordination_number": 4.9, "oxygen_bond_angstrom": 2.418, "share_of_its_oxygens_on_Si": 0.18, "share_of_its_oxygens_on_Hf": 0.73}, "Po": {"effective_coordination_number": 4.25, "oxygen_bond_angstrom": 2.132, "share_of_its_oxygens_on_Si": 0.28, "share_of_its_oxygens_on_Hf": 0.64}}, "Si_O_Si_bridges": 43, "oxygens_on_one_Si": 10, "O_O_bonds": 0}, "structure_from_the_learned_potentials": {"cell_angstrom": [10.5, 10.5, 30.0], "elements": "O O O Si O O Si O O Si Si Si O O Si Si O Si O Si O Si Si Si O O Si O Si O O O Si Si O O Si O O Si O O Si O O O O O O O O O O Si O Si Si O O Si O O O O O O O O Si O O O O O O O Hf Hf Hf Hf Hf Hf O Hf O Hf O O O O Hf O Hf O O O Hf O O Hf O O O O O O Hf Hf O O O O Hf Hf O O O O O O O O O O Hf O O O O O Hf Hf Hf Hf O Hf O Hf O O O O O Hf Po O Po O O La O O O O O O Po O O Po Po O Po O O O La", "tags": "10010000100000111011110111110010001010000100001011110011000110000111010121122221211111121222112222112211111121212121211121222121221122221212122111111111111111111111111", "positions_angstrom": [[0.705, 6.801, 19.769], [1.394, 6.51, 7.666], [8.62, 4.161, 5.409], [0.88, 6.333, 11.064], [8.257, 10.079, 8.948], [5.277, 7.773, 5.88], [3.845, 8.242, 6.448], [9.301, 0.424, 6.847], [4.686, 8.403, 10.34], [4.896, 7.31, 9.159], [1.675, 0.043, 9.034], [8.517, 4.153, 8.536], [9.757, 8.275, 7.58], [2.667, 0.768, 7.997], [8.266, 9.866, 10.554], [7.262, 2.215, 11.32], [5.808, 1.354, 17.153], [6.628, 7.547, 6.734], [4.678, 5.948, 10.026], [3.596, 0.981, 11.128], [3.955, 2.164, 10.095], [9.037, 6.165, 13.86], [4.367, 3.67, 6.451], [5.59, 9.178, 11.41], [9.615, 9.229, 11.156], [10.489, 4.986, 11.412], [8.898, 4.662, 11.339], [0.851, 7.52, 12.15], [2.022, 5.938, 6.283], [6.277, 7.185, 8.301], [7.072, 8.851, 10.892], [3.202, 4.806, 6.317], [3.911, 0.792, 6.986], [8.727, 9.536, 7.498], [6.41, 2.471, 12.692], [3.847, 7.892, 8.052], [10.217, 8.62, 12.556], [3.892, 2.138, 6.028], [4.679, 3.568, 8.041], [0.535, 7.675, 8.386], [0.061, 2.708, 6.577], [6.487, 2.526, 9.904], [7.195, 4.681, 6.079], [7.486, 8.92, 6.666], [1.434, 8.998, 8.63], [0.747, 5.16, 5.566], [8.166, 6.071, 15.18], [3.81, 9.864, 6.206], [0.154, 6.951, 9.768], [7.867, 0.722, 11.33], [5.753, 8.894, 13.025], [3.128, 1.37, 12.643], [7.202, 4.192, 7.617], [10.064, 4.243, 6.228], [9.161, 7.724, 13.43], [3.918, 5.705, 11.482], [5.148, 2.332, 8.969], [7.341, 6.294, 6.018], [0.371, 0.977, 8.833], [2.957, 0.352, 13.933], [2.349, 0.131, 10.501], [2.702, 7.331, 5.694], [9.688, 4.899, 7.68], [8.979, 2.593, 8.653], [5.714, 4.137, 5.601], [2.351, 5.724, 10.996], [4.349, 4.34, 12.202], [8.302, 5.012, 9.884], [9.943, 1.676, 7.702], [4.708, 2.903, 14.807], [5.21, 1.019, 7.982], [5.01, 0.186, 11.318], [9.978, 0.92, 24.591], [8.231, 5.444, 12.594], [0.006, 5.48, 14.093], [1.228, 3.313, 22.576], [2.981, 4.73, 23.057], [1.228, 2.068, 24.163], [8.234, 7.312, 24.166], [7.941, 4.686, 16.816], [6.48, 4.732, 23.056], [9.819, 10.477, 18.804], [3.011, 1.853, 17.612], [5.348, 6.745, 17.571], [9.769, 3.985, 16.707], [2.787, 0.654, 19.165], [3.381, 6.987, 17.624], [8.24, 8.562, 22.584], [6.515, 4.604, 20.962], [1.23, 5.841, 22.776], [9.981, 9.977, 23.069], [1.232, 8.562, 22.583], [1.264, 3.267, 20.491], [10.188, 2.528, 14.21], [9.984, 8.609, 24.546], [2.98, 8.611, 24.539], [8.23, 2.066, 24.161], [2.978, 3.363, 24.532], [8.396, 10.372, 14.982], [10.252, 0.625, 14.89], [9.979, 3.362, 24.537], [4.729, 0.592, 22.773], [10.073, 9.629, 20.782], [3.152, 2.227, 20.408], [7.748, 10.025, 17.895], [3.151, 7.426, 20.408], [4.773, 8.726, 20.445], [2.563, 6.001, 19.137], [4.731, 5.845, 22.768], [1.817, 0.942, 14.866], [6.477, 3.362, 24.527], [2.821, 4.684, 20.934], [2.978, 9.979, 23.066], [6.467, 0.58, 19.058], [2.984, 6.168, 24.585], [7.594, 6.654, 17.622], [8.232, 0.589, 22.777], [0.738, 1.66, 19.387], [1.462, 4.251, 18.667], [1.388, 9.722, 18.822], [2.979, 0.922, 24.588], [10.273, 0.588, 16.902], [1.227, 0.59, 22.778], [4.727, 3.318, 22.573], [6.479, 9.98, 23.065], [6.404, 9.913, 20.842], [6.481, 6.168, 24.584], [5.874, 7.433, 19.427], [8.235, 3.313, 22.575], [8.232, 5.842, 22.773], [8.029, 3.366, 20.201], [4.702, 3.674, 20.474], [4.728, 2.068, 24.157], [4.733, 7.315, 24.163], [9.98, 6.167, 24.589], [9.981, 4.728, 23.061], [4.396, 4.909, 18.877], [1.231, 7.314, 24.168], [6.013, 2.228, 20.096], [6.482, 8.61, 24.537], [2.944, 9.895, 20.975], [4.731, 8.567, 22.581], [6.477, 0.922, 24.586], [1.313, 8.56, 20.473], [0.924, 2.879, 17.162], [4.322, 10.455, 14.76], [8.122, 8.448, 16.565], [7.304, 3.342, 15.237], [5.966, 8.3, 16.353], [6.466, 0.988, 14.846], [4.115, 6.858, 12.619], [8.435, 1.45, 19.484], [6.682, 3.646, 18.006], [5.622, 5.264, 16.162], [4.578, 10.145, 18.964], [2.758, 9.309, 13.303], [4.247, 8.232, 14.208], [1.954, 3.989, 15.651], [8.582, 4.786, 18.965], [5.913, 4.26, 13.888], [1.169, 3.82, 13.803], [9.942, 4.06, 20.961], [4.852, 3.209, 17.031], [8.616, 3.101, 11.499], [9.517, 8.425, 18.249], [0.192, 9.828, 13.458], [8.599, 6.912, 19.789]]}, "structure_after_r2SCAN": {"cell_angstrom": [10.5, 10.5, 30.0], "elements": "O O O Si O O Si O O Si Si Si O O Si Si O Si O Si O Si Si Si O O Si O Si O O O Si Si O O Si O O Si O O Si O O O O O O O O O O Si O Si Si O O Si O O O O O O O O Si O O O O O O O Hf Hf Hf Hf Hf Hf O Hf O Hf O O O O Hf O Hf O O O Hf O O Hf O O O O O O Hf Hf O O O O Hf Hf O O O O O O O O O O Hf O O O O O Hf Hf Hf Hf O Hf O Hf O O O O O Hf Po O Po O O La O O O O O O Po O O Po Po O Po O O O La", "tags": "10010000100000111011110111110010001010000100001011110011000110000111010121122221211111121222112222112211111121212121211121222121221122221212122111111111111111111111111", "positions_angstrom": [[0.072, 7.001, 19.51], [1.394, 6.51, 7.666], [8.62, 4.161, 5.409], [0.746, 6.323, 11.058], [8.257, 10.079, 8.948], [5.277, 7.773, 5.88], [3.845, 8.242, 6.448], [9.301, 0.424, 6.847], [4.684, 8.402, 10.339], [4.896, 7.31, 9.159], [1.675, 0.043, 9.034], [8.517, 4.153, 8.536], [9.757, 8.275, 7.58], [2.667, 0.768, 7.997], [8.233, 9.872, 10.567], [7.192, 2.204, 11.337], [5.183, 1.57, 17.038], [6.628, 7.547, 6.734], [4.584, 5.959, 9.994], [3.582, 1.027, 11.069], [3.922, 2.2, 10.036], [8.691, 6.102, 13.785], [4.367, 3.67, 6.451], [5.534, 9.205, 11.427], [9.586, 9.278, 11.224], [10.316, 5.011, 11.399], [8.736, 4.656, 11.313], [0.711, 7.444, 12.212], [2.022, 5.938, 6.283], [6.277, 7.185, 8.301], [7.041, 8.871, 10.974], [3.202, 4.806, 6.317], [3.911, 0.792, 6.986], [8.727, 9.536, 7.498], [6.285, 2.491, 12.657], [3.847, 7.892, 8.052], [10.048, 8.516, 12.608], [3.892, 2.138, 6.028], [4.679, 3.568, 8.041], [0.535, 7.675, 8.386], [0.061, 2.708, 6.577], [6.472, 2.527, 9.897], [7.195, 4.681, 6.079], [7.486, 8.92, 6.666], [1.434, 8.998, 8.63], [0.747, 5.16, 5.566], [7.711, 6.097, 15.038], [3.81, 9.864, 6.206], [0.076, 6.987, 9.759], [7.83, 0.731, 11.326], [5.492, 8.929, 13.046], [3.096, 1.528, 12.522], [7.202, 4.192, 7.617], [10.064, 4.243, 6.228], [8.862, 7.625, 13.265], [3.764, 5.716, 11.411], [5.148, 2.332, 8.969], [7.341, 6.294, 6.018], [0.371, 0.977, 8.833], [2.654, 0.5, 13.724], [2.342, 0.144, 10.487], [2.702, 7.331, 5.694], [9.688, 4.899, 7.68], [8.979, 2.593, 8.653], [5.714, 4.137, 5.601], [2.207, 5.717, 10.918], [4.187, 4.313, 12.057], [8.203, 5.023, 9.848], [9.943, 1.676, 7.702], [4.255, 3.015, 14.618], [5.21, 1.019, 7.982], [4.991, 0.222, 11.257], [9.351, 1.104, 24.353], [7.916, 5.373, 12.506], [-0.379, 5.372, 14.033], [0.602, 3.498, 22.338], [2.354, 4.915, 22.819], [0.602, 2.252, 23.925], [7.608, 7.497, 23.928], [7.384, 4.808, 16.719], [5.854, 4.916, 22.818], [9.217, 10.649, 18.606], [2.423, 2.011, 17.385], [4.72, 6.808, 17.392], [9.2, 4.115, 16.613], [2.199, 0.821, 18.943], [2.766, 7.147, 17.35], [7.613, 8.746, 22.346], [5.891, 4.797, 20.722], [0.604, 6.025, 22.538], [9.355, 10.161, 22.831], [0.605, 8.747, 22.345], [0.656, 3.449, 20.273], [9.665, 2.558, 14.208], [9.358, 8.793, 24.308], [2.353, 8.795, 24.301], [7.603, 2.25, 23.923], [2.352, 3.548, 24.294], [7.971, 10.434, 14.71], [9.821, 0.602, 14.749], [9.352, 3.546, 24.299], [4.103, 0.777, 22.535], [9.453, 9.812, 20.538], [2.546, 2.411, 20.153], [7.075, 10.253, 17.502], [2.52, 7.609, 20.15], [4.151, 8.896, 20.218], [1.922, 6.187, 18.883], [4.105, 6.029, 22.53], [1.395, 1.235, 14.409], [5.851, 3.546, 24.289], [2.21, 4.873, 20.691], [2.351, 10.163, 22.828], [5.865, 0.753, 18.853], [2.358, 6.352, 24.347], [6.964, 6.805, 17.442], [7.605, 0.773, 22.539], [0.126, 1.844, 19.155], [0.878, 4.416, 18.453], [0.776, 9.896, 18.605], [2.353, 1.107, 24.35], [9.804, 0.706, 16.706], [0.601, 0.775, 22.54], [4.101, 3.503, 22.335], [5.853, 10.164, 22.827], [5.804, 10.062, 20.596], [5.855, 6.353, 24.346], [5.244, 7.594, 19.213], [7.609, 3.498, 22.337], [7.606, 6.026, 22.535], [7.398, 3.535, 20.016], [4.098, 3.856, 20.236], [4.102, 2.253, 23.919], [4.106, 7.499, 23.925], [9.354, 6.351, 24.351], [9.355, 4.912, 22.823], [3.765, 5.114, 18.625], [0.605, 7.498, 23.93], [5.407, 2.374, 19.932], [5.856, 8.795, 24.299], [2.326, 10.074, 20.736], [4.104, 8.751, 22.343], [5.851, 1.106, 24.348], [0.707, 8.736, 20.251], [0.34, 3.011, 16.996], [3.871, 10.55, 14.733], [7.494, 8.541, 16.363], [6.784, 3.385, 15.259], [5.351, 8.357, 16.064], [6.044, 1.092, 14.896], [3.942, 6.801, 12.622], [7.822, 1.624, 19.222], [5.987, 3.892, 17.889], [5.011, 5.407, 15.914], [3.974, 10.304, 18.737], [2.524, 9.499, 13.006], [3.852, 8.354, 14.088], [1.503, 4.045, 15.517], [7.981, 4.967, 18.8], [5.567, 4.299, 13.749], [0.74, 3.671, 13.728], [9.33, 4.228, 20.733], [4.229, 3.393, 16.786], [8.559, 3.082, 11.476], [8.805, 8.638, 18.074], [-0.016, 9.545, 13.727], [7.962, 7.092, 19.645]]}, "run_times": ["melt and quench of 2 cells with the learned potential PET-MAD, 64 runs (167 atoms): 2,121 to 5,614 s each on 4 vCPUs (AMD EPYC, Intel Xeon).", "r²SCAN relaxation, 128 runs (167 atoms): 525 to 2,650 s each on 16 vCPUs (AMD EPYC, Intel Xeon).", "HSE06 single point, 4 runs (167 atoms): 605 to 1,013 s each on 16 vCPUs (AMD EPYC)."]}